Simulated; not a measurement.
{"formula": "BaLa2ZnS5", "space_group": "I4/mcm", "property": "Seebeck coefficient against doping and temperature", "of": {"carriers": "electrons"}, "method": {"name": "Boltzmann equation at a constant relaxation time, on HSE06's bands with spin–orbit coupling, as our own script fitted them to its levels and r²SCAN's", "program": "The DFT code and BoltzTraP2 26.3.1"}, "notes": ["BoltzTraP2 interpolated the bands from 76 k-points that symmetry leaves distinct, and misses further points near the edges by about 3 meV.", "Each mass is that of one parabolic band with as many electrons and the same conductivity or Seebeck coefficient.", "While one sign of carrier conducts, the coefficient depends on how the relaxation time changes with energy, and not on its length. The second set of values has scattering in proportion to the density of states, which in doped crystals missed measurements by more, nearly always falling short, and sometimes had the wrong sign.", "The highest power factor is sought among the dopings of 10¹⁷ to 10²¹ per cm³ that give the coefficient the carriers' own sign, and leave the Fermi level within 0.5 eV of the gap.", "Doping only moves the Fermi level in the static crystal's bands, which is crude at 10²¹ per cm³. Phonon drag and polarons are left out, and whether the crystal can be so doped or so heated isn't calculated.", "The remaining notes are on the crystal's structure and ground state.", "The gap in r²SCAN is typically 20 to 30% too narrow, by our tests."], "caution": "Some of these results are doubtful; see the notes after them.", "structure": {"cell": {"a": 8.009, "c": 13.671}, "sites": [["Ba", "4a", 0, 0, 0.25], ["La", "8h", 0.1632, 0.6632, 0], ["Zn", "4b", 0, 0.5, 0.25], ["S", "4c", 0, 0, 0], ["S", "16l", 0.1495, 0.6495, 0.3633]], "relaxed_in": "r²SCAN", "starting_structure": "a measured one from the Crystallography Open Database"}, "values": {"net_doping_per_cm3": [1e+18, 1e+19, 1e+20, 1e+21], "seebeck_coefficient_microvolt_per_K": {"300 K": [-408, -217, -76, -21], "600 K": [-506, -311, -140, -39], "900 K": [-568, -372, -189, -51]}, "seebeck_coefficient_with_scattering_by_density_of_states_microvolt_per_K": {"300 K": [-353, -166, -39, -14], "600 K": [-442, -248, -79, -17], "900 K": [-497, -300, -119, -17]}, "seebeck_coefficient_by_axis_microvolt_per_K": {"a": {"300 K": [-410, -219, -78, -22], "600 K": [-511, -316, -146, -40], "900 K": [-575, -378, -196, -53]}, "c": {"300 K": [-398, -207, -62, 36], "600 K": [-481, -285, -103, 35], "900 K": [-523, -325, -132, 4]}}, "conductivity_over_relaxation_time_1e18_per_ohm_m_s": {"300 K": [0.056, 0.56, 5.0, 31], "600 K": [0.051, 0.5, 4.6, 30], "900 K": [0.046, 0.45, 4.2, 28]}, "conductivity_over_relaxation_time_by_axis_1e18_per_ohm_m_s": {"a": {"300 K": [0.071, 0.7, 6.4, 45], "600 K": [0.065, 0.65, 6.1, 44], "900 K": [0.06, 0.59, 5.6, 40]}, "c": {"300 K": [0.028, 0.27, 2.1, 1.8], "600 K": [0.022, 0.22, 1.7, 2.1], "900 K": [0.017, 0.17, 1.3, 2.4]}}, "fermi_level_above_the_conduction_band_bottom_eV": {"300 K": [-0.06, 0.01, 0.13, 0.45], "600 K": [-0.17, -0.05, 0.11, 0.45], "900 K": [-0.32, -0.14, 0.07, 0.44]}, "conductivity_mass_in_electron_masses": {"300 K": [0.5, 0.51, 0.57, 0.91], "600 K": [0.55, 0.56, 0.61, 0.95], "900 K": [0.62, 0.62, 0.67, 1.0]}, "seebeck_mass_in_electron_masses": {"300 K": [0.51, 0.52, 0.56, 0.7], "600 K": [0.55, 0.56, 0.6, 0.65], "900 K": [0.6, 0.6, 0.63, 0.57]}, "highest_power_factor_over_relaxation_time_1e10_W_per_m_K2_s": {"300 K": 3.1, "600 K": 9.2, "900 K": 16}, "doping_at_that_power_factor_per_cm3": {"300 K": 4e+19, "600 K": 1e+20, "900 K": 2e+20}, "seebeck_coefficient_at_that_power_factor_microvolt_per_K": {"300 K": -124, "600 K": -121, "900 K": -139}, "gap_of_these_bands_eV": 2.33}, "ground_state": {"method": "r²SCAN", "program": "dft", "energy_above_hull_meV_per_atom": 0, "magnetic_order": "none"}, "notes_on_the_results": {"notes": ["The bands are r²SCAN's, corrected by a fit to HSE06's own levels at 34 k-points. Near the edges the fit misses a point that is left out of it by about 4 meV, on average.", "The bands have a gap of 2.33 eV, against a gap of 1.85 eV in r²SCAN with spin–orbit coupling. HSE06 places f bands only roughly, so these results would be unreliable if the narrow f bands of La lay near a band edge, which this calculation doesn't tell.", "Within 0.3 eV of their bottom, the conduction bands have minima at the zone-boundary point k = (0, 0, 1) (one valley). Here k is in the reciprocal axes of the conventional cell. Valleys with a barrier of under 15 meV between them count as one.", "The values without an axis are for grains of all orientations side by side. It can conduct under 5% as well along c as it does at best, so the coefficient there is of little use."], "on_the_method": {"known_error": "In our only tests with gaps over 1 eV in r²SCAN, on three oxides and TiCoSb, whose gaps reach 2.2 eV, it fell short of all 14 measured coefficients, typically by a third."}}, "run_times": {"this_property": ["r²SCAN+SOC single point with band energies, 5 runs (18 atoms, 3×3×3 k-mesh): from 12 s (bands at 4 k-points) to 64 s (bands at 58 k-points) on 16 vCPUs (AMD EPYC), summing to 2.5 min.", "Gaussian-process model of a hybrid's correction to the bands, 3 runs: 1 to 2 s each on 4 vCPUs (AMD EPYC), summing to 4 s.", "HSE06+SOC single point with band energies, 2 runs (18 atoms, 2×2×2 k-mesh, light settings): 2.4 min (bands at 12 k-points) and 3.9 min (bands at 18 k-points) on 32 vCPUs (AMD EPYC).", "BoltzTraP2, band interpolation and Boltzmann transport (18 atoms, 10 bands, 76 irreducible k-points): 4 s on 4 vCPUs (AMD EPYC).", "BoltzTraP2, band interpolation and search for valleys (18 atoms, 10 bands, 76 irreducible k-points): 2 s on 4 vCPUs (AMD EPYC).", "Together these used 4.0 vCPU-hours."]}}